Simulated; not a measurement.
{"formula": "SrFe2As2", "space_group": "I4/mmm", "property": "the optical frequencies, with the atoms that move in each", "method": {"name": "lattice dynamics at Γ, starting from the crystal as relaxed in rev-vdW-DF2", "program": "VASP 6.6.1", "run_in": "rev-vdW-DF2", "as_run": ["VASP calculated the vibrations at Γ from displacements in rev-vdW-DF2, for the relaxed crystal, in its magnetic order and averaged over that order's domains."], "in_general": "The harmonic frequencies at the zone centre of the primitive cell are calculated in the ground state's own method and magnetic order, for a metal or an insulator. They leave out the longitudinal shift, anharmonicity and the rest of the zone, so they can't show that a crystal is stable. Against 15 or more crystals' measurements, r²SCAN's and HSE06's highest frequency was typically 2 or 3% off, more if soft. Our DFT code gives the force constants, or VASP the forces on displaced atoms, from which our own scripts take them. The scripts impose the crystal's symmetry and the acoustic sum rule, and find the modes."}, "notes": ["VASP calculated the vibrations at Γ from displacements in rev-vdW-DF2, for the relaxed crystal, in its magnetic order and averaged over that order's domains."], "structure": {"cell": {"a": 3.905, "c": 12.04}, "sites": [["Sr", "2a", 0, 0, 0], ["Fe", "4d", 0, 0.5, 0.25], ["As", "4e", 0, 0, 0.3581]], "relaxed_in": "rev-vdW-DF2", "starting_structure": "a measured one from the Crystallography Open Database"}, "values": {"lowest_optical_vibration_at_Γ_in_cm⁻¹": 112, "highest_vibration_at_Γ_without_the_longitudinal_shift_in_cm⁻¹": 292}, "notes_on_the_results": {"notes": ["Optical vibrations at Γ in cm⁻¹, each with the element that has the largest share of its kinetic energy: 112 (×2, 75% Sr), 115 (75% Sr), 126 (×2, 72% As), 183 (100% As), 227 (100% Fe), 272 (59% Fe), 273 (×2, 54% Fe), 292 (×2, 72% Fe).", "Each element's frequency in cm⁻¹, if one of its atoms moved in every primitive cell, all in step, with the other atoms held, as a root mean square over sites and directions: Sr 99, Fe 228 and As 186. That leaves out the forces between an atom and its own copies, the nearest 3.9 Å away, so an atom that moved alone could be far faster. The root mean square of all the frequencies at Γ, with the three acoustic ones as zero, is 191 cm⁻¹."]}, "run_times": {"this_calculation": ["VASP, rev-vdW-DF2 forces in one displaced cell for Γ phonons, 7 runs (10 atoms, 504 k-points, spin-polarised): 12 to 46 min each on 16 vCPUs, summing to 3.1 h."]}}